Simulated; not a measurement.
{"formula": "Ba3Rh2HfO9", "space_group": "P-3m1", "property": "magnetic ordering temperature, exchange couplings and magnons", "method": {"name": "r²SCAN linear response, with a classical Monte Carlo", "program": "The DFT code and UppASD 6.0.2"}, "notes": ["These values belong to the calculated collinear order, which may well not be the real one, and another order would have others.", "The spins are turned slightly, with all the electrons free to relax, and the energy is mapped on E = −Σ J e·e over pairs of unit vectors, so a positive J favours parallel spins.", "The Curie–Weiss temperature is much rougher than an ordering temperature, and can have the wrong sign where couplings compete.", "A coupling's neighbours are the number of such pairs that an atom of its first site has, on average.", "An element's sites are numbered as they come in the structure.", "The values leave out spin–orbit coupling.", "The remaining notes are on the crystal's structure and ground state.", "Without a U, r²SCAN can turn an insulating oxide or halide with moments into a metal.", "The magnetic orders were compared without spin–orbit coupling, which is strong on Rh, and can change which is lowest.", "r²SCAN can give a metal moments that are too large, or that the real one lacks, and can choose the wrong order."], "caution": "Some of these results are doubtful; see the notes after them.", "structure": {"cell": {"a": 5.732, "c": 7.038}, "sites": [["Ba", "1a", 0, 0, 0], ["Ba", "2d", "1/3", "2/3", 0.3226], ["Rh", "2d", "1/3", "2/3", 0.835], ["Hf", "1b", 0, 0, 0.5], ["O", "3e", 0.5, 0, 0], ["O", "6i", 0.17, 0.83, 0.6697]], "relaxed_in": "r²SCAN", "starting_structure": "a calculated one from the Alexandria database"}, "values": {"curie_temperature_K": 253, "mean_field_temperature_K": 425, "curie_weiss_temperature_K": 425, "model_keeps_the_order": true, "magnon_bandwidth_meV": 514, "spin_wave_stiffness_meV_Å2": 559, "exchange_stiffness_pJ_per_m": 2.2, "mean_spins_with_what_they_induce_μB": {"Rh": 1.0}, "chief_couplings": [{"pair": "Rh–Rh", "distance_Å": 4.04, "neighbours": 3, "J_meV": 34.9}, {"pair": "Rh–Rh", "distance_Å": 5.73, "neighbours": 6, "J_meV": -2.4}, {"pair": "Rh–Rh", "distance_Å": 5.76, "neighbours": 3, "J_meV": 5.1}, {"pair": "Rh–Rh", "distance_Å": 7.01, "neighbours": 3, "J_meV": 1.1}, {"pair": "Rh–Rh", "distance_Å": 9.06, "neighbours": 6, "J_meV": 1.0}]}, "ground_state": {"method": "r²SCAN", "program": "dft", "energy_above_hull_meV_per_atom": 39, "magnetic_order": "ferromagnetic"}, "notes_on_the_results": {"notes": ["An oxide or a halide without a gap is often a false metal, whose couplings can be far from the real crystal's.", "In this calculation it is a metal. The moment on O1 (0.18 μB) counts as induced, and not as a spin. Induced moments are by Hirshfeld's partitioning.", "All of one atom's couplings add up to: Rh +110 meV. The model fades them out between 12 and 24 Å, and each sum is of the faded ones, though the chief couplings are given whole.", "In the model this order is stable against every small turn, so no spiral, canting or other order lies lower.", "Moments this small change their size as they turn, which the model leaves out, so the temperatures may be wrong by a factor of two or more.", "The magnons are from linear spin-wave theory without anisotropy. The higher magnons would be broadened by the electrons' spin flips. The model holds these small moments at a fixed size, so its magnons may be far off.", "The response is on a k-mesh of 525 points, with a smearing of 0.1 eV.", "A metal's distant couplings converge slowly. In our test on 142 metals of up to 16 atoms, by the force theorem, a k-mesh 1.5 times as fine, with the couplings faded out by 36 Å, changed the mean-field temperature by a median 1%. It changed those stiffnesses and magnon speeds that we would give as values by a median 3%, and one in ten by over 14%, and it reversed the order's stability against small turns in 9 of the metals.", "The remaining notes are on the crystal's structure and ground state.", "The Rh ions lie on a symmetry axis and, by a rough count from the net moment, may have their d level partly filled. Uniform strains that split it led to no clearly lower state, but no run started from a Jahn–Teller distortion that alternates from ion to ion. So r²SCAN could have missed a gap that needs such a distortion, or an order of the orbitals or charges.", "The ground state's Fermi level lies about 0.3 eV below a gap of about 0.4 eV, with 2 holes between them for every 15 atoms."]}, "run_times": {"this_property": ["r²SCAN single point (15 atoms, 100 k-points, spin-polarised, light settings): 14 s on 4 vCPUs (AMD EPYC).", "r²SCAN single point with exchange couplings (15 atoms, 525 k-points, spin-polarised): 7.4 min on 8 vCPUs (Intel Xeon).", "UppASD, classical Heisenberg Monte Carlo temperature scan with the model's ground state and spin waves (2 spins and 582 couplings per cell, supercells of some thousands of spins): 4.4 min on 2 vCPUs (AMD EPYC).", "Together these used 69 vCPU-minutes."]}}